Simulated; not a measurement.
{"formula": "Zr3Nb2Ge3", "space_group": "P6_3/mcm", "property": "orbital make-up of the electronic states", "method": {"name": "r²SCAN, with Löwdin's projections of the states", "program": "our DFT code", "known_error": "In our tests on 61 crystals, our DFT code and VASP agreed within 0.05 eV on a centre and 1 point on a share nine times in ten, but another choice of orbitals often changes a share by 10 to 60% of itself, and typically moves a centre by 0.1 eV, or by 0.3 for an early metal's d and 0.7 for a metal's p."}, "notes": ["Our DFT code projects the states on free atoms' orbitals, made orthogonal by Löwdin's method, and our own script averages over energy, so counts and shares are approximate.", "A shell's centre is the mean energy of the middle 80% of its filled states, over all its element's atoms, and its marks are the means around their 10% and 90% points. Its count includes its share of the bonds, so a formally empty shell has one too.", "Energies are from the Fermi level, and states are counted down to −17 eV. A shell may have gaps between its marks, so its centre is a mean and needn't be a level. Weight in a distant band can pull a mark far out, and the centre too.", "Densities of states are of both spins, and are converged to about 5%, except beside narrow peaks and in dips. Those at the Fermi level are averaged over about 0.1 eV, so beside a steep edge they take in its tail.", "The rest of the states lies in shells that aren't named, such as most elements' outer s, or in no orbital, as between the atoms. Most metals' empty p shells aren't projected on, so their neighbours' counts and shares take in part of that weight."], "values": {"filled_shells": {"Zr 4d": {"electrons_per_atom": 3.1, "centre_eV": -2.18, "lower_mark_eV": -5.9, "upper_mark_eV": -0.6}, "Nb 4d": {"electrons_per_atom": 4.3, "centre_eV": -2.37, "lower_mark_eV": -5.7, "upper_mark_eV": -0.7}, "Ge 4s": {"electrons_per_atom": 1.3, "centre_eV": -9.35, "lower_mark_eV": -10.3, "upper_mark_eV": -6.6}, "Ge 4p": {"electrons_per_atom": 3.0, "centre_eV": -3.29, "lower_mark_eV": -5.1, "upper_mark_eV": -1.7}}, "states_at_the_fermi_level_per_eV_per_atom": 0.56, "mean_states_per_eV_per_atom_in_ranges_from_the_fermi_level": {"−1.5 to 0 eV": 0.57, "−0.3 to 0 eV": 0.44, "0 to 0.3 eV": 0.63, "0 to 1.5 eV": 0.63}, "shares_at_the_fermi_level_percent": {"Zr 4d": 50, "Nb 4d": 39, "Ge 4p": 4, "Ge 4s": 1, "the rest": 5}, "states_at_the_fermi_level_per_eV_per_atom_of_its_element": {"Zr 4d": 0.75, "Nb 4d": 0.89, "Ge 4s": 0.014, "Ge 4p": 0.064}}, "structure": {"cell": {"a": 7.944, "c": 5.446}, "sites": [["Zr", "6g", 0.257, 0, 0.25], ["Nb", "4d", "1/3", "2/3", 0], ["Ge", "6g", 0.6096, 0, 0.25]], "relaxed_in": "r²SCAN", "starting_structure": "a calculated one from the Alexandria database"}, "ground_state": {"method": "r²SCAN", "program": "our DFT code", "energy_above_hull_meV_per_atom": 19, "magnetic_order": "none"}, "notes_on_the_results": {"notes": ["Within 1.5 eV of the Fermi level the density of states, per eV and atom and averaged over about 0.1 eV, is highest (1.25) at −1.35 eV. It stays above half of that from −2.63 to −1.07 eV, which reaches beyond those 1.5 eV. Within 1.5 eV of the Fermi level it is lowest (0.29) at −0.80 eV."]}, "run_times": {"this_property": ["Our DFT code, r²SCAN single point with density of states (16 atoms, 175 k-points, 1,200-point k-mesh for the density of states): 30 s on 16 vCPUs (AMD EPYC)."]}}